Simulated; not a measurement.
{"formula": "Mg3Pd3Al", "space_group": "R-3m", "property": "relaxed structure and formation energy", "method": {"name": "r²SCAN", "program": "dft", "known_error": "On alloys and other crystals with few anions or none in our tests, it missed measured formation enthalpies by 0.05 eV per atom and volumes by 1.5% on average. Its competing phases and elements may have used any of our builds. Put on one zero, their energies agreed within 0.13 meV per atom in nine of ten, but about one magnetic run in fifty ended in another state."}, "notes": ["A learned potential took the relaxation's first steps, and DFT finished it. No distortion of lower symmetry was looked for, except any that an order of spins or orbitals brings, so the crystal may be unstable against one.", "The hull is built from a list of measured and predicted phases of these elements, in the same method. Most of those were relaxed by a learned potential and then loosely by DFT, which in a few left the potential's cell as it was.", "In our tests the cohesive energies of 22 transition metals missed by 0.4 eV per atom on average, and a compound carries its elements' errors in proportion.", "The states at the Fermi level are averaged over about 0.1 eV.", "The formation energy is relative to hcp Mg, fcc Pd (ferromagnetic in r²SCAN, unlike the real metal; the moments lower that metal by about 10 meV per Pd atom) and fcc Al.", "Our list of phases has no other structure of this formula, so none was compared."], "values": {"formation_energy_eV_per_atom": -0.645, "energy_above_hull_meV_per_atom": 78, "cohesive_energy_eV_per_atom": 3.65, "band_gap_eV": 0.0, "states_at_fermi_level_per_eV_per_atom": 0.43, "unenhanced_sommerfeld_coefficient_mJ_per_K2_per_mol_of_atoms": 1.02, "density_g_per_cm3": 5.81, "volume_Å3_per_atom": 17.1, "magnetic_order": "none", "dimensions_of_bonding": 3, "is_polar": false, "nearest_neighbours_Å": {"Mg–Pd": 2.67, "Pd–Al": 2.67}, "neighbours": {"Mg": "6 Pd (4 at 2.67 and 2 at 2.76 Å), 4 Mg at 3.11 Å and 2 Al at 3.11 Å", "Pd": "6 Mg (4 at 2.67 and 2 at 2.76 Å), 2 Al at 2.67 Å and 4 Pd at 3.11 Å [distorted cuboctahedron]", "Al": "6 Pd at 2.67 Å and 6 Mg at 3.11 Å"}, "lowest_mixture_of_other_formulas": [{"formula": "Mg3Pd2Al", "space_group": "Fd-3m", "share_of_atoms": 0.429, "formation_energy_eV_per_atom": -0.647, "structure_is_by_analogy": true}, {"formula": "Mg5Pd6Al", "space_group": "Immm", "share_of_atoms": 0.429, "formation_energy_eV_per_atom": -0.761, "structure_is_from": "Alexandria"}, {"formula": "MgPd2Al", "space_group": "P4/mmm", "share_of_atoms": 0.143, "formation_energy_eV_per_atom": -0.838, "structure_is_from": "Alexandria"}], "energy_above_that_mixture_meV_per_atom": 78}, "structure": {"cell": {"a": 8.671, "c": 5.516}, "sites": [["Mg", "9d", 0.5, 0, 0.5], ["Pd", "9e", 0.5, 0, 0], ["Al", "3b", 0, 0, 0.5]], "relaxed_in": "r²SCAN", "before_relaxation": {"source": "a calculated one from the Alexandria database", "space_group": "R-3m", "cell": {"a": 8.747, "c": 5.548}, "sites": [["Mg", "9d", 0.5, 0, 0.5], ["Pd", "9e", 0.5, 0, 0], ["Al", "3b", 0, 0, 0.5]]}}, "notes_on_the_results": {"notes": ["No lower state came from starting with parallel spins."]}, "run_times": {"relaxation_and_ground_state": ["The learned potential PET-MAD, first guess at the structure, which DFT may not use (7 atoms): 13 s on 4 vCPUs (AMD EPYC).", "r²SCAN single point, 5 runs (7 atoms): from 4 s (7×7×7 k-mesh, light settings) to 16 s (7×7×7 k-mesh, spin-polarised, light settings) on 4 vCPUs (AMD EPYC), summing to 46 s.", "r²SCAN relaxation (7 atoms, 7×7×7 k-mesh, 6 steps): 18 s on 4 vCPUs (AMD EPYC).", "r²SCAN relaxation (7 atoms, 9×9×9 k-mesh, 5 steps): 11 s on 16 vCPUs (AMD EPYC).", "r²SCAN single point with band energies (7 atoms, 448 k-points, bands at 215 k-points): 29 s on 4 vCPUs (AMD EPYC).", "Together these used 10 vCPU-minutes."]}}